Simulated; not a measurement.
{"formula": "YAuAl3", "space_group": "Pnma", "property": "Bader charges", "method": {"name": "r²SCAN, with Bader's analysis of the density", "program": "our DFT code", "known_error": "In our tests on over 100 crystals, our DFT code's and VASP's mean charges of an element differed by 0.01 e in the median, and by about 0.3 e at most, in perchlorates, where our DFT code's match a calculation with all the electrons."}, "notes": ["Sites are numbered by element in the order of the structure's list, and are given only where an element's atoms differ by 0.05 e or more.", "A Bader charge is not an oxidation state: in a salt it's usually smaller, and in an alloy it also counts how the atoms share the space.", "Our own script averages the atoms' charges, and gives any maximum of the density on a bond between two like atoms of a non-metal or metalloid to those atoms.", "Electrons between the atoms, as in an electride, count as an atom's unless the density has a maximum there.", "The values leave out spin–orbit coupling."], "values": {"mean_charges_e": {"Y": 1.52, "Au": -3.66, "Al": 0.71}, "charges_of_unlike_sites_e": {"Al1": 1.17, "Al2": 0.31, "Al3": 0.67}, "mean_basin_volumes_Å3": {"Y": 17.0, "Au": 35.3, "Al": 14.8}}, "structure": {"cell": {"a": 8.399, "b": 4.2, "c": 10.956}, "sites": [["Y", "4c", 0.1811, 0.25, 0.006], ["Au", "4c", 0.104, 0.25, 0.3622], ["Al", "4c", 0.0731, 0.25, 0.5968], ["Al", "4c", 0.3685, 0.25, 0.7093], ["Al", "4c", 0.393, 0.25, 0.3005]], "relaxed_in": "r²SCAN", "starting_structure": "a calculated one from the Alexandria database"}, "ground_state": {"method": "r²SCAN", "program": "our DFT code", "energy_above_hull_meV_per_atom": 98, "magnetic_order": "none"}, "notes_on_the_results": {"notes": ["The remaining notes are on the crystal's structure and ground state.", "The crystal lies 98 meV per atom above another structure of this formula, one built by analogy with a form of CeAuAl₃, in space group I4mm."]}, "run_times": {"this_property": ["Our DFT code, r²SCAN single point with Bader charges (20 atoms, 240 k-points): 19 s on 16 vCPUs (Intel Xeon)."]}}